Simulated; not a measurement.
{"material": "amorphous Hf₅₀Y₂₆Si₂₄ oxide", "nominal_atomic_percent": {"Hf": 17.42, "O": 65.16, "Si": 8.36, "Y": 9.06}, "how_its_cells_were_made": "The learned potential PET-MAD-S 1.6 cooled 6 melts of about 100 atoms (starting temperature 4200 to 4500 K) at 91 to 99 K/ps, with its pressure corrected to DFT's, to 45% of their starting temperature, and then to 300 K in a few ps. VASP, in r²SCAN+rVV10 without spin, then relaxed each glass's atoms and volume at 0 K. Springs kept the hot anions from pairing. So fast a quench leaves more disorder than a real glass has, and the composition may really crystallise or unmix.", "cell": "Number 5 of 6. One cell's values scatter about the glass's.", "atoms_in_the_cell": {"Hf": 18, "O": 67, "Si": 8, "Y": 10}, "structure": {"method": "A learned potential's quench, last relaxed in r²SCAN+rVV10 by our DFT code.", "cubic_cell_side_angstrom": 10.999, "positions_angstrom": {"Hf": [[8.54, 9.17, 4.59], [6.92, 10.69, 1.86], [4.43, 4.7, 0.24], [3.24, 5.4, 6.0], [4.06, 2.28, 5.67], [0.46, 0.27, 0.44], [1.7, 6.03, 8.82], [6.34, 7.11, 6.09], [7.53, 9.38, 9.9], [6.56, 1.89, 10.43], [0.05, 8.77, 9.06], [1.67, 0.14, 7.77], [8.48, 4.85, 5.32], [5.15, 7.24, 8.94], [0.47, 3.45, 5.95], [5.73, 4.57, 3.42], [3.15, 8.49, 6.51], [3.63, 2.78, 8.95]], "O": [[5.88, 1.64, 6.4], [1.8, 10.02, 5.78], [10.93, 9.82, 1.6], [3.22, 9.84, 8.12], [1.43, 7.78, 2.46], [1.33, 5.13, 7.04], [6.78, 8.58, 0.92], [9.88, 7.38, 7.93], [1.68, 2.01, 8.83], [3.1, 1.0, 4.37], [10.23, 4.88, 1.28], [3.16, 3.02, 0.07], [5.18, 0.58, 0.97], [7.54, 0.12, 10.95], [10.76, 1.89, 1.63], [4.31, 8.98, 3.11], [6.5, 8.76, 4.76], [2.37, 3.56, 5.41], [5.43, 8.45, 7.35], [5.26, 2.68, 4.06], [3.41, 1.28, 7.27], [3.27, 5.03, 9.53], [10.52, 2.85, 7.69], [3.93, 5.05, 4.12], [8.28, 3.03, 6.09], [10.61, 2.82, 4.13], [2.31, 0.5, 1.02], [1.01, 1.35, 6.05], [0.74, 0.49, 3.6], [8.28, 9.61, 2.8], [10.44, 5.13, 5.28], [5.54, 6.47, 10.87], [6.42, 5.17, 5.36], [7.84, 6.09, 1.19], [9.38, 6.08, 10.11], [3.38, 6.84, 7.83], [4.4, 9.99, 5.63], [5.87, 0.01, 3.66], [4.25, 3.81, 7.14], [8.37, 5.27, 7.63], [9.98, 7.46, 1.49], [7.46, 10.35, 8.19], [2.1, 6.99, 5.21], [10.42, 8.46, 3.99], [4.45, 7.13, 5.41], [3.0, 5.54, 1.34], [8.51, 10.95, 5.5], [1.84, 2.88, 2.65], [7.42, 7.44, 9.04], [7.47, 2.01, 8.7], [5.24, 3.61, 1.69], [10.49, 1.68, 10.08], [1.25, 8.03, 7.48], [1.36, 10.33, 9.81], [5.85, 5.91, 7.72], [7.64, 3.24, 0.2], [5.32, 9.18, 9.79], [5.42, 3.56, 9.65], [4.67, 1.08, 9.44], [10.74, 10.49, 7.79], [0.66, 4.23, 9.73], [8.39, 7.13, 5.44], [7.81, 4.06, 3.56], [1.05, 7.35, 10.09], [5.64, 6.45, 2.43], [7.8, 1.34, 2.48], [9.48, 9.25, 10.12]], "Si": [[1.69, 0.38, 4.9], [0.23, 2.76, 9.15], [9.41, 6.17, 0.74], [5.18, 9.66, 4.26], [8.72, 6.48, 8.66], [0.53, 2.02, 3.06], [6.49, 7.01, 1.15], [10.97, 8.4, 2.39]], "Y": [[11.0, 7.17, 5.85], [3.7, 10.46, 10.59], [1.36, 4.24, 0.94], [3.3, 7.04, 3.12], [7.27, 1.65, 4.59], [8.86, 3.14, 1.82], [6.6, 3.75, 7.63], [5.32, 10.76, 7.61], [8.97, 0.87, 7.53], [3.82, 1.82, 2.19]]}}, "density": {"method": "The volume that VASP's r²SCAN+rVV10 gave after the learned potential's quench.", "known_error": "It was 4% from the measured density (root mean square) in 45 oxide glasses and dense films.", "g_per_cm3": 6.74}, "thermal_conductivity": {"method": "Calculated by the harmonic theory of Allen and Feldman, in r²SCAN+rVV10 without spin, by our plane-wave PAW DFT code. That relaxed the cell's atoms again at its volume, to 0.003 eV/Å, and found its force constants by perturbation theory, at 500 eV and Γ. They were interpolated to 4×4×4 wavevectors, with the long-ranged forces of the Born charges. A mode's diffusivity sums its couplings to the others by the heat flux, and we gave that sum's delta function a Gaussian's standard deviation of 1.1 meV, which is four spacings of the lower half of the modes. The modes have Bose–Einstein statistics, and the structure is frozen at every temperature. Anharmonicity, the long free paths of sound waves, any electrons' heat and a film's interfaces are left out.", "known_error": "It usually reads low, and it failed its check on films. For about 55 bulk oxide glasses at room temperature, it gave a median 0.8 of the measured value, and 0.65 to 1.1 for eight in ten. About a quarter of those were measured as diffusivities, which we multiplied by our own heat capacities. For 19 oxide and nitride films the median was 0.8 too, but that range was 0.5 to 1.6, and it predicted the changes between one laboratory's films no better than assuming none. In–Zn and In–Ga–Zn oxides read 0.45 to 0.75, and no oxide of Hf or Zr could be checked. Other temperatures are nearly unchecked, and the cold values can be much lower still, as Si₃N₄'s was at 100 K.", "at_300_k_w_per_m_k": 0.739, "along_x_y_and_z_at_300_k_w_per_m_k": [0.703, 0.746, 0.769], "by_temperature_w_per_m_k": {"100 K": 0.373, "150 K": 0.512, "200 K": 0.614, "250 K": 0.687, "300 K": 0.739, "400 K": 0.805, "500 K": 0.842, "600 K": 0.864}}, "dielectric_response": {"method": "Perturbation theory in r²SCAN+rVV10 by our DFT code, on a shifted 2×2×2 mesh, with the ions' part from the harmonic modes at Γ. One soft mode can dominate that part in a cell.", "known_error": "These weren't themselves checked against measurements. In 356 oxide cells both constants were a median 2% above those of a method in VASP, whose static constant erred by about 25% against measured oxides. That one was 1.6 to 1.8 times too high for five of nine films with much La or Zr, and only 0.4 to 0.6 of the four highest measured constants, those of Nb₂O₅, SrTa₂O₆, LaLuO₃ and a bismuth borate.", "electronic_dielectric_constant": 3.72, "static_dielectric_constant": 15.8, "mean_born_charges_e": {"Hf": 4.72, "O": -2.26, "Si": 3.47, "Y": 3.84}}, "run_times": ["r²SCAN+rVV10 relaxation, perturbation theory with a field and Allen–Feldman sums in our DFT code (103 atoms): 759 s on 16 vCPUs (AMD EPYC)."]}